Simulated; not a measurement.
{"material": "amorphous In₇₂Zn₁₇Al₁₁ oxide", "family": "amorphous oxide semiconductors", "design": {"base": "In", "second": "Al", "second_percent": 11, "third": "Zn", "third_percent": 17, "fourth": null, "fourth_percent": 0}, "nominal_atomic_percent": {"Al": 4.55, "In": 29.81, "O": 58.59, "Zn": 7.04}, "method": "One cell of this glass, which learned potentials quenched from the melt and DFT then relaxed. One cell's values scatter about the glass's. Springs kept the hot anions from pairing. So fast a quench leaves more disorder than a real glass has, and the composition may really crystallise or unmix. VASP then calculated the cells in r²SCAN+rVV10 at one k-point, without spin. A cell counts as relaxed if no force is over 0.15 eV/Å. A learned potential proposes how the ions follow a strain or a field, and directions in which it slides are pinned. That can leave one cell's modulus a fifth too high. The moduli are Voigt's averages, an upper bound. Neighbours are counted within 1.32 times the cation's usual distance to its three nearest anions, and their means are over the cations. The mean bond length averages each kind of bond's median. The formation energy is from the elements' crystals and molecules, whose runs had their own cutoff and k-meshes, with no correction. The electrons' responses are plain r²SCAN's. ε∞ is from our DFT code, by perturbation theory on a 3×3×3 mesh, with the cells as VASP had relaxed them. The ions' part of κ is VASP's, with Born charges from a finite field at one k-point. The spectrum is VASP's, of independent electrons on a 3×3×3 mesh, with the empty bands raised by HSE06's shift. Tauc's line is fitted where α is 30,000 to 200,000 per cm, and no gap is given where it ends well below the cells' lowest transitions. The index is at 633 nm, from our DFT code's ε∞, with that spectrum's dispersion.", "check_against_measurements": {"summary": "Against measurements on dense films and bulk glasses of oxides and oxynitrides, this method's mean error, and its root-mean-square error in a change, were: density 1% low and 5% (45 cases); Young's modulus 18% low and 21% (29 cases); index 1% high and 3% (34 cases); dielectric constant κ 3% low and 37% (76 cases); Tauc gap 13% low and 23% (31 cases, and 1 with no value). Over amorphous materials of all sorts, they were 1% high and 2% for 50 bond lengths, and 1% high and 13% for 53 coordination numbers. No formation energy or thermal conductivity was compared. Those cases had ε∞ from VASP's finite field at one k-point, so the index and κ with our DFT code's ε∞ haven't been compared with measurements.", "properties": {"density": {"bar": "met", "least_change_taken_as_resolved": "12%"}, "Young's modulus": {"bar": "missed, with an error in a change of 21% (23% among films), against a bar of 11% and 64% for predicting no change", "least_change_taken_as_resolved": "26%"}, "refractive index": {"bar": "missed, with an error in a change of 4.1% among films, against a bar of 3.5% and 19% for predicting no change", "least_change_taken_as_resolved": "7%"}, "dielectric constant κ": {"bar": "missed, with an error in a change of 37% (45% among films), against a bar of 15% and 90% for predicting no change", "least_change_taken_as_resolved": "57%"}, "mean bond length": {"bar": "missed, with an error in a change of 2.7% among films, against a bar of 2% and 22% for predicting no change", "least_change_taken_as_resolved": "4%"}, "mean coordination number": {"bar": "missed, with an error in a change of 13% (15% among films), against a bar of 10% and 69% for predicting no change", "least_change_taken_as_resolved": "17%"}}}, "atoms_in_the_cell": {"Al": 5, "In": 29, "O": 58, "Zn": 7}, "density_g_per_cm3": 6.267, "youngs_modulus_gpa": 106.776, "mean_coordination": 5.122, "mean_bond_length_angstrom": 2.094, "formation_energy_ev_per_atom": -1.912, "static_dielectric_constant": 15.286, "refractive_index": 2.133, "bulk_modulus_gpa": 112.421, "shear_modulus_gpa": 39.791, "electronic_dielectric_constant": 4.269, "hse06_gap_between_levels_at_gamma_ev": 2.246, "failures": [], "structure_from_the_learned_potential": {"cubic_cell_side_angstrom": 10.897, "positions_angstrom": {"Al": [[2.254, 5.852, 9.198], [9.266, 8.986, 0.963], [6.951, 10.869, 6.302], [9.447, 9.616, 7.547], [0.924, 3.406, 10.226]], "In": [[7.784, 2.876, 4.164], [10.191, 1.981, 7.324], [6.496, 8.608, 2.218], [5.854, 1.563, 1.352], [7.667, 3.556, 9.741], [1.459, 8.972, 3.437], [1.727, 6.149, 5.895], [7.804, 10.731, 9.745], [4.973, 5.546, 7.781], [4.231, 2.938, 9.859], [9.228, 4.936, 6.767], [4.278, 3.751, 4.331], [9.266, 1.449, 1.65], [9.355, 10.014, 4.173], [4.312, 10.692, 8.688], [2.336, 1.909, 1.874], [6.74, 5.294, 1.639], [7.587, 7.42, 9.669], [5.66, 2.428, 6.966], [1.069, 7.259, 0.691], [10.423, 6.776, 8.848], [6.571, 6.112, 4.896], [3.471, 10.049, 0.71], [1.934, 8.797, 8.0], [9.802, 6.762, 3.489], [2.441, 2.793, 7.054], [4.442, 0.382, 4.089], [0.501, 0.446, 10.06], [4.509, 8.419, 5.723]], "O": [[5.601, 4.402, 6.047], [3.059, 6.117, 10.801], [0.247, 5.699, 1.792], [8.223, 4.895, 0.247], [5.913, 3.595, 8.681], [2.169, 10.36, 9.352], [4.253, 2.099, 2.748], [7.568, 1.652, 10.78], [5.472, 7.665, 3.93], [7.932, 6.805, 2.554], [9.812, 0.243, 8.44], [4.151, 1.967, 5.474], [7.084, 1.635, 5.704], [5.382, 6.92, 1.403], [2.716, 7.652, 4.689], [10.789, 8.511, 1.916], [1.68, 0.23, 0.983], [0.374, 5.499, 4.385], [9.263, 3.45, 2.721], [5.072, 10.311, 2.199], [3.474, 5.147, 2.887], [8.914, 3.314, 8.157], [0.955, 2.298, 8.853], [10.654, 8.448, 4.567], [1.431, 2.941, 3.386], [3.508, 9.679, 7.001], [10.807, 8.562, 7.536], [5.447, 3.73, 0.665], [0.271, 5.564, 7.242], [10.62, 2.64, 0.388], [5.85, 6.326, 9.519], [2.679, 8.282, 1.812], [8.576, 5.968, 5.12], [2.885, 6.78, 7.672], [4.553, 9.15, 10.098], [8.36, 9.513, 2.505], [7.432, 9.039, 0.231], [1.379, 7.505, 9.576], [9.454, 3.14, 5.557], [9.667, 10.666, 0.277], [8.542, 6.078, 8.378], [3.918, 1.779, 8.114], [6.368, 0.329, 7.977], [10.303, 0.764, 3.436], [3.225, 4.397, 8.603], [8.072, 9.081, 8.468], [6.331, 4.362, 3.536], [4.505, 0.996, 10.729], [0.718, 5.075, 9.846], [8.601, 10.222, 6.088], [0.971, 1.588, 6.219], [5.748, 10.131, 5.267], [2.478, 3.263, 0.269], [2.397, 10.804, 3.793], [5.769, 7.072, 6.602], [9.605, 7.663, 10.63], [2.739, 4.344, 5.686], [7.397, 1.412, 2.711]], "Zn": [[4.578, 7.313, 10.543], [3.912, 7.093, 2.87], [9.867, 4.446, 1.116], [10.635, 3.602, 4.134], [1.588, 4.928, 2.97], [3.799, 4.76, 1.014], [1.055, 1.181, 4.395]]}}, "structure_relaxed_by_dft": {"cubic_cell_side_angstrom": 10.872, "positions_angstrom": {"Al": [[2.246, 5.841, 9.171], [9.249, 8.97, 0.963], [6.942, 10.845, 6.293], [9.424, 9.582, 7.532], [0.921, 3.403, 10.204]], "In": [[7.763, 2.879, 4.159], [10.155, 1.958, 7.301], [6.481, 8.586, 2.216], [5.847, 1.559, 1.35], [7.631, 3.564, 9.724], [1.451, 8.969, 3.419], [1.718, 6.136, 5.876], [7.788, 10.707, 9.726], [4.952, 5.534, 7.753], [4.213, 2.928, 9.839], [9.206, 4.9, 6.76], [4.263, 3.74, 4.318], [9.238, 1.454, 1.644], [9.336, 10.006, 4.163], [4.298, 10.674, 8.664], [2.331, 1.89, 1.874], [6.725, 5.281, 1.64], [7.563, 7.388, 9.656], [5.642, 2.418, 6.952], [1.074, 7.241, 0.681], [10.396, 6.759, 8.826], [6.564, 6.1, 4.88], [3.467, 10.023, 0.707], [1.933, 8.781, 7.976], [9.785, 6.753, 3.484], [2.418, 2.786, 7.045], [4.448, 0.386, 4.076], [0.495, 0.45, 10.036], [4.501, 8.4, 5.707]], "O": [[5.594, 4.392, 6.027], [3.043, 6.104, 10.78], [0.25, 5.695, 1.788], [8.199, 4.919, 0.236], [5.888, 3.587, 8.659], [2.157, 10.348, 9.316], [4.25, 2.101, 2.735], [7.554, 1.653, 10.766], [5.459, 7.65, 3.923], [7.907, 6.789, 2.569], [9.786, 0.23, 8.433], [4.142, 1.958, 5.459], [7.076, 1.634, 5.696], [5.372, 6.898, 1.392], [2.7, 7.642, 4.671], [10.765, 8.487, 1.913], [1.668, 0.218, 0.976], [0.373, 5.485, 4.374], [9.229, 3.458, 2.709], [5.067, 10.285, 2.191], [3.475, 5.14, 2.888], [8.877, 3.279, 8.15], [0.949, 2.304, 8.826], [10.632, 8.439, 4.567], [1.44, 2.941, 3.379], [3.501, 9.664, 6.973], [10.785, 8.529, 7.509], [5.448, 3.714, 0.653], [0.278, 5.53, 7.235], [10.591, 2.636, 0.386], [5.832, 6.293, 9.49], [2.676, 8.269, 1.799], [8.566, 5.932, 5.108], [2.885, 6.762, 7.643], [4.537, 9.125, 10.056], [8.343, 9.491, 2.503], [7.416, 9.013, 0.235], [1.384, 7.495, 9.545], [9.441, 3.113, 5.547], [9.644, 10.645, 0.281], [8.514, 6.049, 8.357], [3.898, 1.773, 8.097], [6.357, 0.331, 7.967], [10.291, 0.774, 3.416], [3.204, 4.384, 8.587], [8.048, 9.047, 8.449], [6.308, 4.349, 3.521], [4.491, 0.991, 10.709], [0.706, 5.076, 9.841], [8.593, 10.209, 6.08], [0.972, 1.544, 6.222], [5.742, 10.107, 5.258], [2.471, 3.256, 0.275], [2.408, 10.79, 3.757], [5.768, 7.063, 6.59], [9.592, 7.648, 10.606], [2.734, 4.334, 5.681], [7.379, 1.403, 2.718]], "Zn": [[4.564, 7.295, 10.512], [3.895, 7.085, 2.867], [9.839, 4.457, 1.105], [10.614, 3.586, 4.12], [1.589, 4.921, 2.953], [3.802, 4.757, 1.016], [1.062, 1.175, 4.394]]}}, "run_times": ["melt and quench on the learned potential PET-MAD-S 1.6, 6 runs (99 atoms): 8,527 to 14,964 s each on 4 vCPUs (AMD EPYC).", "r²SCAN response to a field in our DFT code, 4 runs (99 atoms): 25 to 34 s each on one H100."]}